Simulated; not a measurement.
{"material": "amorphous Zn₀.₈Zr₀.₂O₁.₂ on GaN", "family": "amorphous insulators on GaN and silicon carbide", "design": {"channel": "GaN", "host": "Zn", "guest": "Zr", "share": 0.2, "nitrogen": 0}, "what": "one periodic stack of partly crystallised Zn₀.₈Zr₀.₂O₁.₂ and GaN(0001), with two interfaces", "formula": "Ga120Zn48Zr12H18N120O81", "method": "Quenched from the melt with the learned potential PET-MAD, and partly relaxed in r²SCAN with the channel's inner planes held. The barriers use this stack's line-up, HSE06 edges for the channel, and dielectric-dependent PBE0 edges for the vibrating glass. The channel is two mirrored halves, whose backs are capped with hydrogen and face each other across a gap.", "check_against_measurements": {"summary": "Barriers for holes were compared with 18 photoemission values from three groups, mostly of simple oxides on GaN. A change of insulator within one group's values was 0.63 eV off, against 1.03 eV for predicting no change, but among the metal oxides alone it was hardly better than predicting no change. Barriers for electrons failed the same check (1.6 eV off, no better than no change), and oxynitrides, the interface's own dipole and the other properties are unchecked.", "properties": {"barrier for holes": {"bar": "missed, with an error in a change of 0.63 eV, where 0.5 was allowed and predicting no change gives 1.03", "least_change_taken_as_resolved": "0.65 eV"}}, "failed": {"barrier for electrons": "an error in a change of 1.63 eV, against a bar of 0.50 and 1.60 for predicting no change"}}, "known_limit": "Against 12 measured cases on GaN and SiC, ten of this method's conduction edges were within about 0.8 eV, as often high as low. MgO's was about 3 eV too low, and that of an oxide of Al and Ti 1.5 eV too high. So a change in the barrier for electrons between insulators was no better than predicting none.", "caveats": ["By our own rule, a cell is partly crystallised if its cations' strongest Bragg peak is over half a perfect crystal's. Glassy ones have 0.15 to 0.4 of it, and some lie between.", "The hybrid's gaps of these glasses can miss those of real films by about 2 eV either way. Silica's is 9.9 eV against a measured 8.9 (Afanas'ev and Stesmans, 2000), and MgO's barriers on GaN are 2.3 eV for holes and 0.1 for electrons, against a measured 1.2 and 2.8 (Supardan and colleagues, 2019)."], "against_photoemission": "This very pair wasn't compared. In the check's ZnO on GaN, the barrier for holes is 0.71 eV below one group's measured value. This design may miss by another amount.", "quench_ps": 14.4, "partly_crystallised": true, "strongest_bragg_peak_of_the_cations": 0.593, "barriers_ev": {"electrons": -0.08, "holes": 0.762}, "r2scan_gap_at_one_k_point_ev": 2.376, "largest_force_left_ev_angstrom": 0.097, "structure_from_learned_potential": {"lattice_angstrom": [[9.567, 5.524, 0.0], [-9.567, 5.524, 0.0], [0.0, 0.0, 46.509]], "sites_fractional": [["Ga", 0.0018, 0.499, 0.6035], ["Ga", 0.1703, 0.8347, 0.6037], ["Ga", 0.001, 0.9992, 0.6018], ["Ga", 0.168, 0.3338, 0.6041], ["Ga", 0.3354, 0.6663, 0.6038], ["Ga", 0.3342, 0.1662, 0.6023], ["Ga", 0.5021, 0.5017, 0.6038], ["Ga", 0.67, 0.8356, 0.6024], ["Ga", 0.5024, 0.9996, 0.6028], ["Ga", 0.6665, 0.3331, 0.6027], ["Ga", 0.8357, 0.6671, 0.6031], ["Ga", 0.8346, 0.1679, 0.6022], ["N", 0.1686, 0.6665, 0.5902], ["N", 0.3356, 0.0002, 0.5892], ["N", 0.1682, 0.1686, 0.5895], ["N", 0.3336, 0.4995, 0.59], ["N", 0.5002, 0.8318, 0.5895], ["N", 0.5012, 0.3346, 0.5895], ["N", 0.6684, 0.6671, 0.5894], ["N", 0.8354, 0.0021, 0.5887], ["N", 0.6675, 0.1673, 0.5891], ["N", 0.8348, 0.4987, 0.5897], ["N", 0.0034, 0.8331, 0.5892], ["N", 0.0031, 0.3338, 0.5894], ["Ga", 0.1671, 0.6667, 0.5479], ["Ga", 0.3335, 0.9997, 0.5474], ["Ga", 0.167, 0.1674, 0.5475], ["Ga", 0.3333, 0.4998, 0.5479], ["Ga", 0.4997, 0.8329, 0.5475], ["Ga", 0.5003, 0.3338, 0.5475], ["Ga", 0.6669, 0.6666, 0.5476], ["Ga", 0.8335, 0.0003, 0.5471], ["Ga", 0.6666, 0.1667, 0.5473], ["Ga", 0.8337, 0.4998, 0.5476], ["Ga", 0.0006, 0.8331, 0.5474], ["Ga", 0.0007, 0.3335, 0.5475], ["N", 0.0, 0.5, 0.5337], ["N", 0.1667, 0.8333, 0.5337], ["N", 0.0, 0.0, 0.5337], ["N", 0.1667, 0.3333, 0.5337], ["N", 0.3333, 0.6667, 0.5337], ["N", 0.3333, 0.1667, 0.5337], ["N", 0.5, 0.5, 0.5337], ["N", 0.6667, 0.8333, 0.5337], ["N", 0.5, 0.0, 0.5337], ["N", 0.6667, 0.3333, 0.5337], ["N", 0.8333, 0.6667, 0.5337], ["N", 0.8333, 0.1667, 0.5337], ["Ga", 0.0, 0.5, 0.4916], ["Ga", 0.1667, 0.8333, 0.4916], ["Ga", 0.0, 0.0, 0.4916], ["Ga", 0.1667, 0.3333, 0.4916], ["Ga", 0.3333, 0.6667, 0.4916], ["Ga", 0.3333, 0.1667, 0.4916], ["Ga", 0.5, 0.5, 0.4916], ["Ga", 0.6667, 0.8333, 0.4916], ["Ga", 0.5, 0.0, 0.4916], ["Ga", 0.6667, 0.3333, 0.4916], ["Ga", 0.8333, 0.6667, 0.4916], ["Ga", 0.8333, 0.1667, 0.4916], ["N", 0.1667, 0.6667, 0.4778], ["N", 0.3333, 1.0, 0.4778], ["N", 0.1667, 0.1667, 0.4778], ["N", 0.3333, 0.5, 0.4778], ["N", 0.5, 0.8333, 0.4778], ["N", 0.5, 0.3333, 0.4778], ["N", 0.6667, 0.6667, 0.4778], ["N", 0.8333, 1.0, 0.4778], ["N", 0.6667, 0.1667, 0.4778], ["N", 0.8333, 0.5, 0.4778], ["N", 0.0, 0.8333, 0.4778], ["N", 1.0, 0.3333, 0.4778], ["Ga", 0.1667, 0.6667, 0.4357], ["Ga", 0.3333, 1.0, 0.4357], ["Ga", 0.1667, 0.1667, 0.4357], ["Ga", 0.3333, 0.5, 0.4357], ["Ga", 0.5, 0.8333, 0.4357], ["Ga", 0.5, 0.3333, 0.4357], ["Ga", 0.6667, 0.6667, 0.4357], ["Ga", 0.8333, 1.0, 0.4357], ["Ga", 0.6667, 0.1667, 0.4357], ["Ga", 0.8333, 0.5, 0.4357], ["Ga", 0.0, 0.8333, 0.4357], ["Ga", 1.0, 0.3333, 0.4357], ["N", 0.0, 0.5, 0.422], ["N", 0.1667, 0.8333, 0.422], ["N", 0.0, 0.0, 0.422], ["N", 0.1667, 0.3333, 0.422], ["N", 0.3333, 0.6667, 0.422], ["N", 0.3333, 0.1667, 0.422], ["N", 0.5, 0.5, 0.422], ["N", 0.6667, 0.8333, 0.422], ["N", 0.5, 0.0, 0.422], ["N", 0.6667, 0.3333, 0.422], ["N", 0.8333, 0.6667, 0.422], ["N", 0.8333, 0.1667, 0.422], ["Ga", 0.0, 0.5, 0.3799], ["Ga", 0.1667, 0.8333, 0.3799], ["Ga", 0.0, 0.0, 0.3799], ["Ga", 0.1667, 0.3333, 0.3799], ["Ga", 0.3333, 0.6667, 0.3799], ["Ga", 0.3333, 0.1667, 0.3799], ["Ga", 0.5, 0.5, 0.3799], ["Ga", 0.6667, 0.8333, 0.3799], ["Ga", 0.5, 0.0, 0.3799], ["Ga", 0.6667, 0.3333, 0.3799], ["Ga", 0.8333, 0.6667, 0.3799], ["Ga", 0.8333, 0.1667, 0.3799], ["N", 0.1667, 0.6667, 0.3661], ["N", 0.3333, 1.0, 0.3661], ["N", 0.1667, 0.1667, 0.3661], ["N", 0.3333, 0.5, 0.3661], ["N", 0.5, 0.8333, 0.3661], ["N", 0.5, 0.3333, 0.3661], ["N", 0.6667, 0.6667, 0.3661], ["N", 0.8333, 1.0, 0.3661], ["N", 0.6667, 0.1667, 0.3661], ["N", 0.8333, 0.5, 0.3661], ["N", 0.0, 0.8333, 0.3661], ["N", 1.0, 0.3333, 0.3661], ["H", 0.3333, 1.0, 0.3442], ["H", 0.1667, 0.1667, 0.3442], ["H", 0.3333, 0.5, 0.3442], ["H", 0.5, 0.8333, 0.3442], ["H", 0.6667, 0.6667, 0.3442], ["H", 0.6667, 0.1667, 0.3442], ["H", 0.8333, 0.5, 0.3442], ["H", 0.0, 0.8333, 0.3442], ["H", 1.0, 0.3333, 0.3442], ["Ga", 0.0021, 0.5014, 0.9997], ["Ga", 0.1671, 0.8341, 0.0009], ["Ga", 0.9973, 0.0001, 0.0006], ["Ga", 0.1665, 0.3323, 0.9994], ["Ga", 0.3348, 0.6655, 0.0019], ["Ga", 0.3303, 0.1653, 0.9999], ["Ga", 0.5027, 0.498, 0.9998], ["Ga", 0.6642, 0.8313, 0.9996], ["Ga", 0.4983, 0.998, 0.0011], ["Ga", 0.6671, 0.331, 0.9988], ["Ga", 0.8353, 0.6667, 0.9991], ["Ga", 0.831, 0.1681, 0.9986], ["N", 0.1675, 0.6672, 0.0142], ["N", 0.3328, 0.0008, 0.0142], ["N", 0.1648, 0.1659, 0.0139], ["N", 0.3344, 0.4969, 0.0137], ["N", 0.5003, 0.8327, 0.0145], ["N", 0.5001, 0.3304, 0.0131], ["N", 0.6672, 0.666, 0.0134], ["N", 0.8302, 0.0002, 0.0132], ["N", 0.6652, 0.1655, 0.0139], ["N", 0.833, 0.4987, 0.0131], ["N", 0.9999, 0.8343, 0.0139], ["N", 0.0002, 0.3327, 0.0129], ["Ga", 0.1665, 0.6666, 0.056], ["Ga", 0.3334, 0.0003, 0.056], ["Ga", 0.1665, 0.1667, 0.0557], ["Ga", 0.3335, 0.499, 0.0557], ["Ga", 0.5006, 0.8334, 0.0562], ["Ga", 0.5004, 0.3329, 0.0554], ["Ga", 0.667, 0.6668, 0.0555], ["Ga", 0.8328, 0.0003, 0.0554], ["Ga", 0.667, 0.167, 0.0556], ["Ga", 0.8332, 0.4998, 0.0552], ["Ga", 0.9998, 0.8333, 0.0558], ["Ga", 0.0, 0.333, 0.0553], ["N", 0.0, 0.5, 0.0696], ["N", 0.1667, 0.8333, 0.0696], ["N", 0.0, 0.0, 0.0696], ["N", 0.1667, 0.3333, 0.0696], ["N", 0.3333, 0.6667, 0.0696], ["N", 0.3333, 0.1667, 0.0696], ["N", 0.5, 0.5, 0.0696], ["N", 0.6667, 0.8333, 0.0696], ["N", 0.5, 0.0, 0.0696], ["N", 0.6667, 0.3333, 0.0696], ["N", 0.8333, 0.6667, 0.0696], ["N", 0.8333, 0.1667, 0.0696], ["Ga", 0.0, 0.5, 0.1117], ["Ga", 0.1667, 0.8333, 0.1117], ["Ga", 0.0, 0.0, 0.1117], ["Ga", 0.1667, 0.3333, 0.1117], ["Ga", 0.3333, 0.6667, 0.1117], ["Ga", 0.3333, 0.1667, 0.1117], ["Ga", 0.5, 0.5, 0.1117], ["Ga", 0.6667, 0.8333, 0.1117], ["Ga", 0.5, 0.0, 0.1117], ["Ga", 0.6667, 0.3333, 0.1117], ["Ga", 0.8333, 0.6667, 0.1117], ["Ga", 0.8333, 0.1667, 0.1117], ["N", 0.1667, 0.6667, 0.1254], ["N", 0.3333, 1.0, 0.1254], ["N", 0.1667, 0.1667, 0.1254], ["N", 0.3333, 0.5, 0.1254], ["N", 0.5, 0.8333, 0.1254], ["N", 0.5, 0.3333, 0.1254], ["N", 0.6667, 0.6667, 0.1254], ["N", 0.8333, 1.0, 0.1254], ["N", 0.6667, 0.1667, 0.1254], ["N", 0.8333, 0.5, 0.1254], ["N", 0.0, 0.8333, 0.1254], ["N", 1.0, 0.3333, 0.1254], ["Ga", 0.1667, 0.6667, 0.1675], ["Ga", 0.3333, 1.0, 0.1675], ["Ga", 0.1667, 0.1667, 0.1675], ["Ga", 0.3333, 0.5, 0.1675], ["Ga", 0.5, 0.8333, 0.1675], ["Ga", 0.5, 0.3333, 0.1675], ["Ga", 0.6667, 0.6667, 0.1675], ["Ga", 0.8333, 1.0, 0.1675], ["Ga", 0.6667, 0.1667, 0.1675], ["Ga", 0.8333, 0.5, 0.1675], ["Ga", 0.0, 0.8333, 0.1675], ["Ga", 1.0, 0.3333, 0.1675], ["N", 0.0, 0.5, 0.1813], ["N", 0.1667, 0.8333, 0.1813], ["N", 0.0, 0.0, 0.1813], ["N", 0.1667, 0.3333, 0.1813], ["N", 0.3333, 0.6667, 0.1813], ["N", 0.3333, 0.1667, 0.1813], ["N", 0.5, 0.5, 0.1813], ["N", 0.6667, 0.8333, 0.1813], ["N", 0.5, 0.0, 0.1813], ["N", 0.6667, 0.3333, 0.1813], ["N", 0.8333, 0.6667, 0.1813], ["N", 0.8333, 0.1667, 0.1813], ["Ga", 0.0, 0.5, 0.2234], ["Ga", 0.1667, 0.8333, 0.2234], ["Ga", 0.0, 0.0, 0.2234], ["Ga", 0.1667, 0.3333, 0.2234], ["Ga", 0.3333, 0.6667, 0.2234], ["Ga", 0.3333, 0.1667, 0.2234], ["Ga", 0.5, 0.5, 0.2234], ["Ga", 0.6667, 0.8333, 0.2234], ["Ga", 0.5, 0.0, 0.2234], ["Ga", 0.6667, 0.3333, 0.2234], ["Ga", 0.8333, 0.6667, 0.2234], ["Ga", 0.8333, 0.1667, 0.2234], ["N", 0.1667, 0.6667, 0.2371], ["N", 0.3333, 1.0, 0.2371], ["N", 0.1667, 0.1667, 0.2371], ["N", 0.3333, 0.5, 0.2371], ["N", 0.5, 0.8333, 0.2371], ["N", 0.5, 0.3333, 0.2371], ["N", 0.6667, 0.6667, 0.2371], ["N", 0.8333, 1.0, 0.2371], ["N", 0.6667, 0.1667, 0.2371], ["N", 0.8333, 0.5, 0.2371], ["N", 0.0, 0.8333, 0.2371], ["N", 1.0, 0.3333, 0.2371], ["H", 0.3333, 1.0, 0.2591], ["H", 0.1667, 0.1667, 0.2591], ["H", 0.3333, 0.5, 0.2591], ["H", 0.5, 0.8333, 0.2591], ["H", 0.6667, 0.6667, 0.2591], ["H", 0.6667, 0.1667, 0.2591], ["H", 0.8333, 0.5, 0.2591], ["H", 0.0, 0.8333, 0.2591], ["H", 1.0, 0.3333, 0.2591], ["O", 0.4868, 0.3028, 0.8573], ["Zn", 0.3952, 0.3638, 0.7823], ["O", 0.6704, 0.8167, 0.7987], ["O", 0.679, 0.8463, 0.6418], ["Zn", 0.3462, 0.502, 0.9446], ["O", 0.3399, 0.3288, 0.7437], ["Zn", 0.2889, 0.2553, 0.8336], ["Zn", 0.6725, 0.6453, 0.7794], ["Zn", 0.8672, 0.1764, 0.7196], ["O", 0.8395, 0.6663, 0.6424], ["O", 0.9845, 0.1326, 0.908], ["O", 0.1734, 0.0966, 0.8565], ["O", 0.3319, 0.162, 0.6421], ["O", 0.9945, 0.3622, 0.6947], ["Zn", 0.2488, 0.6794, 0.7574], ["Zr", 0.2039, 0.497, 0.8188], ["Zn", 0.6677, 0.5105, 0.6668], ["O", 0.9931, 0.0099, 0.9604], ["O", 0.4808, 0.9817, 0.9614], ["Zn", 0.1769, 0.671, 0.9452], ["O", 0.7829, 0.7858, 0.9078], ["O", 0.9521, 0.9955, 0.7956], ["O", 0.4978, 0.1463, 0.7473], ["O", 0.1567, 0.4937, 0.7688], ["Zn", 0.4915, 0.1552, 0.6597], ["Zr", 0.1569, 0.1685, 0.9331], ["Zn", 0.6611, 0.8377, 0.8856], ["Zn", 0.6363, 0.2959, 0.8847], ["Zn", 0.5165, 0.6547, 0.8299], ["Zr", 0.8326, 0.1537, 0.8817], ["O", 0.8366, 0.3383, 0.8998], ["Zn", 0.1876, 0.3861, 0.7378], ["Zn", 0.6815, 0.0009, 0.6643], ["O", 0.3068, 0.7815, 0.9145], ["Zn", 0.0676, 0.1761, 0.7811], ["Zn", 0.1743, 0.8192, 0.893], ["O", 0.668, 0.6752, 0.6854], ["O", 0.4986, 0.0062, 0.8077], ["O", 0.3186, 0.1617, 0.9598], ["O", 0.8955, 0.8823, 0.7432], ["O", 0.1843, 0.3296, 0.9591], ["O", 0.648, 0.1367, 0.8605], ["O", 0.3698, 0.6678, 0.8059], ["Zn", 0.0144, 0.0314, 0.7151], ["O", 0.0168, 0.5125, 0.9601], ["Zn", 0.3315, 0.0032, 0.9413], ["O", 0.6944, 0.1643, 0.6952], ["O", 0.6757, 0.0006, 0.9121], ["O", 0.021, 0.5146, 0.817], ["Zn", 0.3399, 0.3282, 0.6619], ["Zn", 0.7946, 0.9571, 0.7674], ["Zn", 0.4711, 0.9476, 0.8532], ["Zn", 0.1055, 0.8266, 0.7229], ["O", 0.2979, 0.4866, 0.7014], ["O", 0.3222, 0.2888, 0.9072], ["Zn", 0.6867, 0.2392, 0.7601], ["O", 0.0144, 0.8463, 0.6901], ["Zr", 0.8231, 0.3333, 0.6687], ["Zn", 0.5123, 0.8502, 0.7907], ["O", 0.3627, 0.1846, 0.7999], ["Zn", 0.3404, 0.6734, 0.8843], ["O", 0.4863, 0.1559, 0.9133], ["Zn", 0.6531, 0.1866, 0.822], ["O", 0.8366, 0.1788, 0.6421], ["O", 0.1816, 0.8383, 0.6437], ["O", 0.6686, 0.3182, 0.9587], ["O", 0.8431, 0.6824, 0.9598], ["O", 0.9609, 0.2992, 0.854], ["O", 0.0298, 0.1941, 0.7417], ["Zn", 0.5121, 0.3279, 0.9386], ["Zr", 0.8093, 0.653, 0.8802], ["O", 0.6396, 0.4758, 0.9039], ["O", 0.3371, 0.6611, 0.6448], ["O", 0.0004, 0.9978, 0.6414], ["O", 0.1668, 0.3332, 0.6454], ["Zn", 0.0015, 0.9991, 0.8793], ["O", 0.3971, 0.0369, 0.6949], ["O", 0.2184, 0.0012, 0.7446], ["O", 0.1813, 0.5791, 0.8598], ["O", 0.4872, 0.3505, 0.6924], ["Zn", 0.0014, 0.8398, 0.9435], ["O", 0.6608, 0.3262, 0.6434], ["O", 0.7219, 0.3415, 0.7978], ["Zn", 0.4873, 0.8264, 0.9404], ["O", 0.1685, 0.8372, 0.9609], ["Zr", 0.1766, 0.511, 0.6726], ["O", 0.6322, 0.628, 0.859], ["Zn", 0.0031, 0.6835, 0.6652], ["O", 0.513, 0.495, 0.9594], ["Zn", 0.749, 0.75, 0.7208], ["Zn", 0.1384, 0.9201, 0.8379], ["Zn", 0.6305, 0.1275, 0.9381], ["Zn", 0.8392, 0.8319, 0.6623], ["Zr", 0.354, 0.179, 0.7188], ["Zn", 0.8318, 0.8906, 0.8276], ["Zn", 0.8572, 0.3771, 0.9411], ["O", 0.5078, 0.8533, 0.6909], ["Zr", 0.4612, 0.46, 0.8816], ["Zn", 0.6765, 0.667, 0.9421], ["O", 0.3381, 0.6592, 0.9623], ["O", 0.1584, 0.8778, 0.7988], ["Zr", 0.9714, 0.4828, 0.8635], ["O", 0.2058, 0.321, 0.8027], ["O", 0.7063, 0.0545, 0.7488], ["O", 0.9373, 0.8217, 0.8526], ["O", 0.3377, 0.4569, 0.8483], ["Zn", 0.8192, 0.0063, 0.9417], ["O", 0.8623, 0.3861, 0.7479], ["O", 0.6559, 0.8281, 0.9592], ["Zn", 0.1597, 0.9949, 0.662], ["O", 0.1545, 0.665, 0.6912], ["Zr", 0.3435, 0.0185, 0.7814], ["O", 0.7926, 0.4876, 0.8527], ["O", 0.5884, 0.6344, 0.7437], ["O", 0.0628, 0.6713, 0.7484], ["O", 0.8186, 0.9867, 0.8607], ["O", 0.8379, 0.5051, 0.6879], ["Zn", 0.3402, 0.124, 0.8813], ["Zn", 0.9926, 0.8518, 0.7779], ["O", 0.8175, 0.1731, 0.9589], ["O", 0.5094, 0.0007, 0.6424], ["Zn", 0.9973, 0.1579, 0.6602], ["Zr", 0.5284, 0.9921, 0.7204], ["O", 0.9926, 0.6496, 0.8913], ["O", 0.5403, 0.503, 0.8049], ["O", 0.4305, 0.5917, 0.9082], ["O", 0.1916, 0.1423, 0.693], ["Zr", 0.9271, 0.5234, 0.7811], ["O", 0.0029, 0.4861, 0.6434], ["Zn", 0.4742, 0.4979, 0.7168], ["Zn", 0.5221, 0.6873, 0.6629], ["Zn", 0.9747, 0.522, 0.7175], ["O", 0.8499, 0.6512, 0.7853], ["Zn", 0.3456, 0.8409, 0.6644], ["O", 0.4961, 0.5021, 0.6434], ["O", 0.2971, 0.9388, 0.8627], ["O", 0.4007, 0.8619, 0.755], ["Zn", 0.6335, 0.4283, 0.8268], ["O", 0.1319, 0.9695, 0.913], ["O", 0.8677, 0.0372, 0.6901], ["O", 0.505, 0.7957, 0.8603]]}, "structure_after_r2scan": {"lattice_angstrom": [[9.567, 5.524, 0.0], [-9.567, 5.524, 0.0], [0.0, 0.0, 46.509]], "sites_fractional": [["Ga", 0.9994, 0.4978, 0.6035], ["Ga", 0.1687, 0.8342, 0.604], ["Ga", 0.9991, 0.9986, 0.6021], ["Ga", 0.1661, 0.3329, 0.6043], ["Ga", 0.3332, 0.665, 0.6041], ["Ga", 0.332, 0.1653, 0.6025], ["Ga", 0.5004, 0.5012, 0.6038], ["Ga", 0.6683, 0.8352, 0.6027], ["Ga", 0.5006, 0.9986, 0.6029], ["Ga", 0.6641, 0.3321, 0.6028], ["Ga", 0.8337, 0.6658, 0.6032], ["Ga", 0.8325, 0.1673, 0.6022], ["N", 0.1669, 0.6658, 0.5904], ["N", 0.334, 0.9996, 0.5893], ["N", 0.1663, 0.1679, 0.5896], ["N", 0.3319, 0.4989, 0.5901], ["N", 0.4984, 0.8306, 0.5896], ["N", 0.4991, 0.3339, 0.5896], ["N", 0.667, 0.667, 0.5895], ["N", 0.8337, 0.0015, 0.5888], ["N", 0.6657, 0.1666, 0.5891], ["N", 0.8328, 0.4977, 0.5897], ["N", 0.0017, 0.8325, 0.5895], ["N", 0.0015, 0.3331, 0.5895], ["Ga", 0.1669, 0.6667, 0.548], ["Ga", 0.3333, 0.9998, 0.5475], ["Ga", 0.1667, 0.1674, 0.5476], ["Ga", 0.333, 0.4998, 0.5479], ["Ga", 0.4995, 0.8327, 0.5476], ["Ga", 0.5, 0.3337, 0.5476], ["Ga", 0.6667, 0.6666, 0.5477], ["Ga", 0.8333, 0.0002, 0.5472], ["Ga", 0.6664, 0.1667, 0.5473], ["Ga", 0.8334, 0.4998, 0.5477], ["Ga", 0.0005, 0.833, 0.5476], ["Ga", 0.0007, 0.3335, 0.5476], ["N", 0.0, 0.5, 0.5337], ["N", 0.1667, 0.8333, 0.5337], ["N", 0.0, 0.0, 0.5337], ["N", 0.1667, 0.3333, 0.5337], ["N", 0.3333, 0.6667, 0.5337], ["N", 0.3333, 0.1667, 0.5337], ["N", 0.5, 0.5, 0.5337], ["N", 0.6667, 0.8333, 0.5337], ["N", 0.5, 0.0, 0.5337], ["N", 0.6667, 0.3333, 0.5337], ["N", 0.8333, 0.6667, 0.5337], ["N", 0.8333, 0.1667, 0.5337], ["Ga", 0.0, 0.5, 0.4916], ["Ga", 0.1667, 0.8333, 0.4916], ["Ga", 0.0, 0.0, 0.4916], ["Ga", 0.1667, 0.3333, 0.4916], ["Ga", 0.3333, 0.6667, 0.4916], ["Ga", 0.3333, 0.1667, 0.4916], ["Ga", 0.5, 0.5, 0.4916], ["Ga", 0.6667, 0.8333, 0.4916], ["Ga", 0.5, 0.0, 0.4916], ["Ga", 0.6667, 0.3333, 0.4916], ["Ga", 0.8333, 0.6667, 0.4916], ["Ga", 0.8333, 0.1667, 0.4916], ["N", 0.1667, 0.6667, 0.4778], ["N", 0.3333, 1.0, 0.4778], ["N", 0.1667, 0.1667, 0.4778], ["N", 0.3333, 0.5, 0.4778], ["N", 0.5, 0.8333, 0.4778], ["N", 0.5, 0.3333, 0.4778], ["N", 0.6667, 0.6667, 0.4778], ["N", 0.8333, 1.0, 0.4778], ["N", 0.6667, 0.1667, 0.4778], ["N", 0.8333, 0.5, 0.4778], ["N", 0.0, 0.8333, 0.4778], ["N", 1.0, 0.3333, 0.4778], ["Ga", 0.1667, 0.6667, 0.4357], ["Ga", 0.3333, 1.0, 0.4357], ["Ga", 0.1667, 0.1667, 0.4357], ["Ga", 0.3333, 0.5, 0.4357], ["Ga", 0.5, 0.8333, 0.4357], ["Ga", 0.5, 0.3333, 0.4357], ["Ga", 0.6667, 0.6667, 0.4357], ["Ga", 0.8333, 1.0, 0.4357], ["Ga", 0.6667, 0.1667, 0.4357], ["Ga", 0.8333, 0.5, 0.4357], ["Ga", 0.0, 0.8333, 0.4357], ["Ga", 1.0, 0.3333, 0.4357], ["N", 0.0, 0.5, 0.422], ["N", 0.1667, 0.8333, 0.422], ["N", 0.0, 0.0, 0.422], ["N", 0.1667, 0.3333, 0.422], ["N", 0.3333, 0.6667, 0.422], ["N", 0.3333, 0.1667, 0.422], ["N", 0.5, 0.5, 0.422], ["N", 0.6667, 0.8333, 0.422], ["N", 0.5, 0.0, 0.422], ["N", 0.6667, 0.3333, 0.422], ["N", 0.8333, 0.6667, 0.422], ["N", 0.8333, 0.1667, 0.422], ["Ga", 0.0, 0.5, 0.3799], ["Ga", 0.1667, 0.8333, 0.3799], ["Ga", 0.0, 0.0, 0.3799], ["Ga", 0.1667, 0.3333, 0.3799], ["Ga", 0.3333, 0.6667, 0.3799], ["Ga", 0.3333, 0.1667, 0.3799], ["Ga", 0.5, 0.5, 0.3799], ["Ga", 0.6667, 0.8333, 0.3799], ["Ga", 0.5, 0.0, 0.3799], ["Ga", 0.6667, 0.3333, 0.3799], ["Ga", 0.8333, 0.6667, 0.3799], ["Ga", 0.8333, 0.1667, 0.3799], ["N", 0.1667, 0.6667, 0.3661], ["N", 0.3333, 1.0, 0.3661], ["N", 0.1667, 0.1667, 0.3661], ["N", 0.3333, 0.5, 0.3661], ["N", 0.5, 0.8333, 0.3661], ["N", 0.5, 0.3333, 0.3661], ["N", 0.6667, 0.6667, 0.3661], ["N", 0.8333, 1.0, 0.3661], ["N", 0.6667, 0.1667, 0.3661], ["N", 0.8333, 0.5, 0.3661], ["N", 0.0, 0.8333, 0.3661], ["N", 1.0, 0.3333, 0.3661], ["H", 0.3333, 1.0, 0.3442], ["H", 0.1667, 0.1667, 0.3442], ["H", 0.3333, 0.5, 0.3442], ["H", 0.5, 0.8333, 0.3442], ["H", 0.6667, 0.6667, 0.3442], ["H", 0.6667, 0.1667, 0.3442], ["H", 0.8333, 0.5, 0.3442], ["H", 0.0, 0.8333, 0.3442], ["H", 1.0, 0.3333, 0.3442], ["Ga", 0.003, 0.503, 0.9998], ["Ga", 0.1676, 0.8357, 0.0012], ["Ga", 0.9981, 0.0017, 0.0008], ["Ga", 0.1668, 0.3335, 0.9995], ["Ga", 0.3353, 0.6666, 0.0021], ["Ga", 0.331, 0.1667, 0.9999], ["Ga", 0.5034, 0.4992, 0.9999], ["Ga", 0.6648, 0.8327, 0.9996], ["Ga", 0.4985, 0.9993, 0.0011], ["Ga", 0.6678, 0.332, 0.9989], ["Ga", 0.8358, 0.6682, 0.9992], ["Ga", 0.8315, 0.1691, 0.9988], ["N", 0.1682, 0.6685, 0.0143], ["N", 0.3335, 0.0024, 0.0143], ["N", 0.1657, 0.1677, 0.014], ["N", 0.335, 0.4979, 0.0137], ["N", 0.501, 0.8342, 0.0145], ["N", 0.5009, 0.3318, 0.0131], ["N", 0.6679, 0.6674, 0.0135], ["N", 0.8309, 0.0014, 0.0132], ["N", 0.6657, 0.1665, 0.0139], ["N", 0.8338, 0.5001, 0.013], ["N", 0.0004, 0.8357, 0.014], ["N", 0.0008, 0.334, 0.013], ["Ga", 0.1665, 0.6667, 0.0561], ["Ga", 0.3335, 0.0006, 0.056], ["Ga", 0.1667, 0.167, 0.0558], ["Ga", 0.3336, 0.4991, 0.0558], ["Ga", 0.5007, 0.8338, 0.0561], ["Ga", 0.5005, 0.333, 0.0554], ["Ga", 0.667, 0.6669, 0.0555], ["Ga", 0.8327, 0.0004, 0.0554], ["Ga", 0.6669, 0.167, 0.0556], ["Ga", 0.8332, 0.5, 0.0552], ["Ga", 0.9997, 0.8335, 0.0558], ["Ga", 0.0001, 0.3332, 0.0553], ["N", 0.0, 0.5, 0.0696], ["N", 0.1667, 0.8333, 0.0696], ["N", 0.0, 0.0, 0.0696], ["N", 0.1667, 0.3333, 0.0696], ["N", 0.3333, 0.6667, 0.0696], ["N", 0.3333, 0.1667, 0.0696], ["N", 0.5, 0.5, 0.0696], ["N", 0.6667, 0.8333, 0.0696], ["N", 0.5, 0.0, 0.0696], ["N", 0.6667, 0.3333, 0.0696], ["N", 0.8333, 0.6667, 0.0696], ["N", 0.8333, 0.1667, 0.0696], ["Ga", 0.0, 0.5, 0.1117], ["Ga", 0.1667, 0.8333, 0.1117], ["Ga", 0.0, 0.0, 0.1117], ["Ga", 0.1667, 0.3333, 0.1117], ["Ga", 0.3333, 0.6667, 0.1117], ["Ga", 0.3333, 0.1667, 0.1117], ["Ga", 0.5, 0.5, 0.1117], ["Ga", 0.6667, 0.8333, 0.1117], ["Ga", 0.5, 0.0, 0.1117], ["Ga", 0.6667, 0.3333, 0.1117], ["Ga", 0.8333, 0.6667, 0.1117], ["Ga", 0.8333, 0.1667, 0.1117], ["N", 0.1667, 0.6667, 0.1254], ["N", 0.3333, 1.0, 0.1254], ["N", 0.1667, 0.1667, 0.1254], ["N", 0.3333, 0.5, 0.1254], ["N", 0.5, 0.8333, 0.1254], ["N", 0.5, 0.3333, 0.1254], ["N", 0.6667, 0.6667, 0.1254], ["N", 0.8333, 1.0, 0.1254], ["N", 0.6667, 0.1667, 0.1254], ["N", 0.8333, 0.5, 0.1254], ["N", 0.0, 0.8333, 0.1254], ["N", 1.0, 0.3333, 0.1254], ["Ga", 0.1667, 0.6667, 0.1675], ["Ga", 0.3333, 1.0, 0.1675], ["Ga", 0.1667, 0.1667, 0.1675], ["Ga", 0.3333, 0.5, 0.1675], ["Ga", 0.5, 0.8333, 0.1675], ["Ga", 0.5, 0.3333, 0.1675], ["Ga", 0.6667, 0.6667, 0.1675], ["Ga", 0.8333, 1.0, 0.1675], ["Ga", 0.6667, 0.1667, 0.1675], ["Ga", 0.8333, 0.5, 0.1675], ["Ga", 0.0, 0.8333, 0.1675], ["Ga", 1.0, 0.3333, 0.1675], ["N", 0.0, 0.5, 0.1813], ["N", 0.1667, 0.8333, 0.1813], ["N", 0.0, 0.0, 0.1813], ["N", 0.1667, 0.3333, 0.1813], ["N", 0.3333, 0.6667, 0.1813], ["N", 0.3333, 0.1667, 0.1813], ["N", 0.5, 0.5, 0.1813], ["N", 0.6667, 0.8333, 0.1813], ["N", 0.5, 0.0, 0.1813], ["N", 0.6667, 0.3333, 0.1813], ["N", 0.8333, 0.6667, 0.1813], ["N", 0.8333, 0.1667, 0.1813], ["Ga", 0.0, 0.5, 0.2234], ["Ga", 0.1667, 0.8333, 0.2234], ["Ga", 0.0, 0.0, 0.2234], ["Ga", 0.1667, 0.3333, 0.2234], ["Ga", 0.3333, 0.6667, 0.2234], ["Ga", 0.3333, 0.1667, 0.2234], ["Ga", 0.5, 0.5, 0.2234], ["Ga", 0.6667, 0.8333, 0.2234], ["Ga", 0.5, 0.0, 0.2234], ["Ga", 0.6667, 0.3333, 0.2234], ["Ga", 0.8333, 0.6667, 0.2234], ["Ga", 0.8333, 0.1667, 0.2234], ["N", 0.1667, 0.6667, 0.2371], ["N", 0.3333, 1.0, 0.2371], ["N", 0.1667, 0.1667, 0.2371], ["N", 0.3333, 0.5, 0.2371], ["N", 0.5, 0.8333, 0.2371], ["N", 0.5, 0.3333, 0.2371], ["N", 0.6667, 0.6667, 0.2371], ["N", 0.8333, 1.0, 0.2371], ["N", 0.6667, 0.1667, 0.2371], ["N", 0.8333, 0.5, 0.2371], ["N", 0.0, 0.8333, 0.2371], ["N", 1.0, 0.3333, 0.2371], ["H", 0.3333, 1.0, 0.2591], ["H", 0.1667, 0.1667, 0.2591], ["H", 0.3333, 0.5, 0.2591], ["H", 0.5, 0.8333, 0.2591], ["H", 0.6667, 0.6667, 0.2591], ["H", 0.6667, 0.1667, 0.2591], ["H", 0.8333, 0.5, 0.2591], ["H", 0.0, 0.8333, 0.2591], ["H", 1.0, 0.3333, 0.2591], ["O", 0.4846, 0.3068, 0.8576], ["Zn", 0.39, 0.3653, 0.7831], ["O", 0.6664, 0.8195, 0.7985], ["O", 0.6758, 0.8462, 0.6422], ["Zn", 0.3463, 0.5045, 0.9448], ["O", 0.3311, 0.3296, 0.7446], ["Zn", 0.2859, 0.2606, 0.8343], ["Zn", 0.6681, 0.646, 0.7797], ["Zn", 0.8604, 0.1834, 0.7205], ["O", 0.8348, 0.6635, 0.6425], ["O", 0.9836, 0.132, 0.9084], ["O", 0.1733, 0.0999, 0.857], ["O", 0.3269, 0.1607, 0.6424], ["O", 0.9866, 0.3586, 0.6944], ["Zn", 0.2359, 0.6856, 0.7562], ["Zr", 0.1985, 0.5007, 0.8194], ["Zn", 0.662, 0.5096, 0.6678], ["O", 0.9945, 0.0122, 0.9606], ["O", 0.4811, 0.9848, 0.9613], ["Zn", 0.1771, 0.6736, 0.9455], ["O", 0.7799, 0.7878, 0.9079], ["O", 0.9463, 0.9962, 0.7954], ["O", 0.4913, 0.1492, 0.7477], ["O", 0.1445, 0.5014, 0.7699], ["Zn", 0.4857, 0.1511, 0.6596], ["Zr", 0.1578, 0.1705, 0.9332], ["Zn", 0.6594, 0.842, 0.8859], ["Zn", 0.6389, 0.3034, 0.8843], ["Zn", 0.5121, 0.6552, 0.8302], ["Zr", 0.8326, 0.1571, 0.8818], ["O", 0.8376, 0.3404, 0.9004], ["Zn", 0.1794, 0.3907, 0.7397], ["Zn", 0.6777, 0.0003, 0.6651], ["O", 0.306, 0.7864, 0.915], ["Zn", 0.0664, 0.177, 0.7819], ["Zn", 0.1734, 0.8231, 0.8932], ["O", 0.6626, 0.6758, 0.6858], ["O", 0.4934, 0.007, 0.8082], ["O", 0.3187, 0.1629, 0.9599], ["O", 0.8958, 0.8816, 0.7431], ["O", 0.1847, 0.3311, 0.9592], ["O", 0.6498, 0.1408, 0.8604], ["O", 0.3664, 0.6687, 0.8068], ["Zn", 0.0081, 0.042, 0.7162], ["O", 0.0181, 0.5135, 0.9603], ["Zn", 0.3304, 0.0045, 0.9412], ["O", 0.6878, 0.164, 0.6952], ["O", 0.6762, 0.004, 0.9125], ["O", 0.013, 0.5141, 0.8182], ["Zn", 0.3379, 0.3281, 0.6616], ["Zn", 0.7906, 0.959, 0.7672], ["Zn", 0.4709, 0.9512, 0.8531], ["Zn", 0.0784, 0.8337, 0.7252], ["O", 0.2873, 0.489, 0.7036], ["O", 0.3215, 0.2918, 0.9073], ["Zn", 0.6801, 0.2458, 0.7596], ["O", 0.0031, 0.8407, 0.6893], ["Zr", 0.8166, 0.3314, 0.6685], ["Zn", 0.505, 0.8495, 0.7907], ["O", 0.356, 0.1856, 0.8006], ["Zn", 0.3389, 0.6787, 0.8847], ["O", 0.489, 0.1629, 0.9132], ["Zn", 0.6494, 0.1874, 0.8217], ["O", 0.8323, 0.1777, 0.6421], ["O", 0.1788, 0.8385, 0.6441], ["O", 0.67, 0.3197, 0.9589], ["O", 0.8431, 0.6869, 0.96], ["O", 0.9668, 0.3039, 0.8553], ["O", 0.0217, 0.1975, 0.7431], ["Zn", 0.5165, 0.3331, 0.9384], ["Zr", 0.808, 0.6576, 0.8802], ["O", 0.6374, 0.482, 0.9046], ["O", 0.3323, 0.6581, 0.6453], ["O", 0.9963, 0.9979, 0.6417], ["O", 0.1641, 0.3325, 0.6458], ["Zn", 0.0004, 0.0031, 0.8789], ["O", 0.3941, 0.0429, 0.6954], ["O", 0.2132, 0.0052, 0.7454], ["O", 0.1792, 0.5846, 0.8604], ["O", 0.4783, 0.3544, 0.6933], ["Zn", 0.0032, 0.8429, 0.9439], ["O", 0.6546, 0.3235, 0.6434], ["O", 0.7201, 0.344, 0.7978], ["Zn", 0.4878, 0.829, 0.9408], ["O", 0.1682, 0.8384, 0.9613], ["Zr", 0.1701, 0.5072, 0.673], ["O", 0.6303, 0.63, 0.8588], ["Zn", 0.9991, 0.6816, 0.6653], ["O", 0.5128, 0.4966, 0.9595], ["Zn", 0.7434, 0.7521, 0.7209], ["Zn", 0.1389, 0.9243, 0.8383], ["Zn", 0.6292, 0.1301, 0.9377], ["Zn", 0.8356, 0.8291, 0.6626], ["Zr", 0.3471, 0.181, 0.7193], ["Zn", 0.8258, 0.8932, 0.8276], ["Zn", 0.8598, 0.3721, 0.9419], ["O", 0.5001, 0.8537, 0.6913], ["Zr", 0.4593, 0.4639, 0.8819], ["Zn", 0.6756, 0.668, 0.942], ["O", 0.3387, 0.6616, 0.9625], ["O", 0.1549, 0.8774, 0.7994], ["Zr", 0.9694, 0.485, 0.8644], ["O", 0.2009, 0.3257, 0.8032], ["O", 0.6994, 0.0543, 0.7489], ["O", 0.9351, 0.8257, 0.8526], ["O", 0.3333, 0.4593, 0.8492], ["Zn", 0.8204, 0.0078, 0.9416], ["O", 0.8588, 0.3858, 0.7475], ["O", 0.6566, 0.8306, 0.9594], ["Zn", 0.1539, 0.993, 0.6628], ["O", 0.1438, 0.6581, 0.6909], ["Zr", 0.3388, 0.0207, 0.7819], ["O", 0.785, 0.4835, 0.8544], ["O", 0.5839, 0.6383, 0.7442], ["O", 0.0509, 0.6752, 0.7482], ["O", 0.8171, 0.9903, 0.8607], ["O", 0.8275, 0.5003, 0.6882], ["Zn", 0.3424, 0.1283, 0.8812], ["Zn", 0.9849, 0.849, 0.7799], ["O", 0.819, 0.1749, 0.9591], ["O", 0.5053, 0.9981, 0.6425], ["Zn", 0.9918, 0.1571, 0.6604], ["Zr", 0.5219, 0.9931, 0.7207], ["O", 0.9908, 0.6539, 0.8912], ["O", 0.5368, 0.5038, 0.8052], ["O", 0.4284, 0.5954, 0.9084], ["O", 0.1829, 0.1387, 0.6937], ["Zr", 0.9241, 0.522, 0.7813], ["O", 0.9967, 0.4841, 0.6434], ["Zn", 0.4645, 0.5005, 0.7179], ["Zn", 0.5183, 0.687, 0.6627], ["Zn", 0.9679, 0.5261, 0.7173], ["O", 0.8446, 0.649, 0.7866], ["Zn", 0.3409, 0.8384, 0.6645], ["O", 0.4937, 0.5022, 0.6434], ["O", 0.2968, 0.9421, 0.863], ["O", 0.3947, 0.8641, 0.7554], ["Zn", 0.632, 0.4309, 0.8269], ["O", 0.1351, 0.972, 0.9135], ["O", 0.8616, 0.0405, 0.6909], ["O", 0.504, 0.799, 0.8608]]}, "definitions": "The barrier for holes is the channel's valence edge less the insulator's, and that for electrons is the insulator's conduction edge less the channel's. By our own rule, the glass's valence edge passes over one filled level for every 20 anions, which in oxides usually puts it 0.2 to 0.7 eV under the highest, and with nitrogen can put it further. Its conduction edge passes over up to as many empty levels that are spread over fewer than ten atoms.", "run_times": ["r²SCAN and HSE06 on the channel's crystal (4 atoms): 11 s on 16 vCPUs (Intel Xeon).", "melt, quench and vibrations of the glass with PET-MAD, 6 runs (132 atoms): 3,112 to 4,442 s each on 4 vCPUs (AMD EPYC).", "r²SCAN relaxation of the glass in the DFT code, 6 runs (132 atoms): 168 to 598 s each on 16 vCPUs (AMD EPYC).", "levels of the glass in the DFT code, once with HSE06 and twice with dielectric-dependent PBE0, 6 runs (132 atoms): 470 to 1,193 s each on 16 vCPUs (AMD EPYC, Intel Xeon).", "melt and quench of the insulator on the channel with PET-MAD, 10 runs (309 atoms): 808 to 10,649 s each on 16 vCPUs (AMD EPYC, Intel Xeon).", "r²SCAN relaxation of the stack in the DFT code, 10 runs (399 atoms): 396 to 1,175 s each on 16 vCPUs (AMD EPYC, Intel Xeon)."]}